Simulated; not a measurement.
{"formula": "Ce3IrI3", "space_group": "I4_132", "property": "a calculation that gave no result", "of": {"calculation": "a Mössbauer calculation", "settings": {"element": "Ir"}}, "method": {"name": "a Mössbauer calculation, for the crystal as relaxed in r²SCAN+rVV10", "program": "dft"}, "notes": ["The remaining notes are on the crystal's structure and ground state.", "r²SCAN leaves the 4f electron of trivalent Ce at the Fermi level, which can make an insulator a metal. A partly filled 4f shell has several states in r²SCAN, and a calculation can end in one that is up to 0.1 eV per atom above the lowest.", "Without a U, r²SCAN+rVV10 can turn an insulating oxide or halide with moments into a metal.", "r²SCAN+rVV10 can give a metal moments that are too large, or that the real one lacks, and can choose the wrong order."], "caution": "The crystal's structure or ground state is in some doubt; see the notes after the results.", "structure": {"cell": {"a": 12.413}, "sites": [["Ce", "24g", 0.125, 0.1044, 0.3544], ["Ir", "8a", 0.125, 0.125, 0.125], ["I", "24h", 0.125, 0.3862, 0.8638]], "relaxed_in": "r²SCAN+rVV10", "starting_structure": "a calculated one from the Materials Project"}, "ground_state": {"method": "r²SCAN+rVV10", "program": "dft", "energy_above_hull_meV_per_atom": 0, "magnetic_order": "ferrimagnetic", "kind_of_order_is_decided_in_this_method": false}, "notes_on_the_results": {"notes": ["It was stopped before it finished.", "The remaining notes are on the crystal's structure and ground state.", "The magnetic order is undecided, since the lowest states are too close to rank with confidence.", "Relaxing the crystal in its magnetic order failed or led to another order, so its structure is not its own minimum.", "The ground state leaves out spin–orbit coupling, which would change its few states at the Fermi level."]}, "run_times": {"this_calculation": ["r²SCAN+rVV10 single point with electric field gradients, with its SCF unconverged, 4 runs (28 atoms, spin-polarised, 800 eV cutoff): from 55 min (4×4×4 k-mesh) to 3.9 h (5×5×5 k-mesh) on 32 vCPUs (Intel Xeon), summing to 8.7 h.", "r²SCAN+rVV10 single point with electric field gradients, out of memory (28 atoms, 4×4×4 k-mesh, spin-polarised, 800 eV cutoff): 2 s on 16 vCPUs (Intel Xeon).", "r²SCAN+rVV10 single point with electric field gradients, out of memory (28 atoms, 5×5×5 k-mesh, spin-polarised, 800 eV cutoff): 3 s on 32 vCPUs (Intel Xeon).", "Together these used 277 vCPU-hours."]}}